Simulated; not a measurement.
{"formula": "Y3PtTe", "space_group": "P2_1/m", "property": "optical response and colour of a metal", "method": {"name": "r²SCAN+rVV10", "program": "dft", "known_error": "In our tests on 21 metals, its reflectance near 633 nm missed the measured one by 4 percentage points in the median, but by 19 to 28 in copper, TiN and AuAl₂, and in an earlier test by 38 in VN."}, "notes": ["The spectrum is that of independent particles, without local fields or spin–orbit coupling. The free electrons' damping isn't calculated, but taken as 0.1 eV. The transitions between bands are smeared by 0.1 eV, and their lifetimes, which would smooth peaks and dips, are left out.", "A reflectance is a flat surface's at normal incidence, and the colour is that of its mirror reflection in daylight. They and ε are means over polarisations. The film is free-standing and has that mean ε, and the sunlight is AM1.5G. The sphere is far smaller than the wavelength, and a value for a range is a mean over photon energy.", "The lowest plasmon is taken as the first energy at which ε₁ rises through zero with an ε₂ under 2, or under 5 if that zero is sharp. The strongest peak of energy loss can lie far higher. Over 8 eV ε₁ often grazes zero, so the plasmon can be many eV wide, and another zero could have counted. Its energy hasn't been tested against measurement."], "values": {"unscreened_plasma_energy_of_free_electrons_eV": 1.75, "least_unscreened_plasma_energy_over_polarisations_eV": 1.45, "polarisation_of_plasmon_and_onset": "in the direction in which the crystal conducts best", "lowest_plasmon_eV": 13.75, "interband_onset_eV": null, "reflectance_percent": {"450 nm": 33, "550 nm": 45, "633 nm": 47, "650 nm": 48}, "permittivity_at_633_nm": {"ε1": -0.83, "ε2": 12}, "interband_ε2": {"0.5 eV": 36, "0.75 eV": 33, "1 eV": 29, "1.25 eV": 24, "1.5 eV": 22, "2 eV": 12, "3 eV": 6.3, "5 eV": 8.8}, "plasmonic_quality_−ε1/ε2_at_633_nm": 0.07, "colour_CIELAB": {"L*": 72, "a*": -4, "b*": 13, "C*": 13}, "sunlight_absorbed_by_an_opaque_piece_percent": 51, "daylight_through_a_10_nm_film_percent": 38, "width_of_hyperbolic_range_eV": 0.0, "absorption_of_a_small_sphere_in_water_um2_per_um3": {"400 to 700 nm": 23, "700 to 1350 nm": 6.6}, "mean_interband_ε2_from_800_to_2500_nm": 28}, "structure": {"cell": {"a": 7.048, "b": 4.049, "c": 9.615, "beta": 94.43}, "sites": [["Y", "2e", 0.0178, 0.25, 0.1597], ["Y", "2e", 0.5231, 0.25, 0.1645], ["Y", "2e", 0.696, 0.25, 0.5817], ["Pt", "2e", 0.7389, 0.25, 0.9142], ["Te", "2e", 0.2052, 0.25, 0.6484]], "relaxed_in": "r²SCAN+rVV10", "starting_structure": "a calculated one from the Alexandria database"}, "ground_state": {"method": "r²SCAN+rVV10", "program": "dft", "energy_above_hull_meV_per_atom": 83, "magnetic_order": "none"}, "notes_on_the_results": {"notes": ["The free electrons' plasma energy is 1.75 eV (1.9 at 38° from a, 1.9 along b and 1.4 at 34° from c). The plasmon is given for light polarised in the direction in which the crystal conducts best. That polarisation's ε₁ first rises through zero at 0.52 eV, but with an ε₂ of 36 that is too damped to count as a plasmon. The lowest zero that is sharp, or has little loss, is the plasmon at 13.75 eV.", "Up to 8 eV, the mean ε₂ of the transitions between bands has a local peak of 11 at 4.2 eV. For light polarised in the direction in which the crystal conducts best, the ε₂ of the transitions between bands is already over 1 at 0.3 eV, the lowest energy that is looked at, so no onset is given. A clear window, in which it stays under 1 just above the plasmon, is looked for only where the plasmon lies under 5 eV.", "At 633 nm, by axis, ε is −3.5 + 15i at 17° from a, −1.6 + 9.7i along b and 2.7 + 12i at 12° from c. Depending on the polarisation, the reflectance runs from 41 to 54%, a contrast of 13 points.", "Between 0.5 and 5 eV, a small sphere of it in water absorbs with its most prominent peak at 2.68 eV, where its cross-section for each volume is 30 μm² per μm³ and ε is −0.20 + 5.9i for the polarisation that absorbs most. By 5 eV that cross-section has risen further, to 56. The sphere's plasmon needs ε₁ near −3.5 and a small ε₂.", "From 1.59 eV to 2.74 eV, ε₁ is negative for one polarisation and positive for another, and that is the widest of several such stretches. But to count as hyperbolic it has to be larger in size than ε₂ in both, and no such range is 0.05 eV wide. Within that stretch it comes nearest at 2.52 eV, where ε is −2.3 + 7.9i at 3° from a and 2.1 + 7.2i along b."]}, "run_times": {"this_property": ["r²SCAN+rVV10 single point with independent-particle optics (10 atoms, 216 k-points, 108-point k-mesh for the optics, 183 bands, k·p interpolation between the k-points): 48 s on 16 vCPUs (AMD EPYC)."]}}